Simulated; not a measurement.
{"film": "CuAl2", "face": "θ-CuAl₂(001)", "precursor": "[Cu(Me-amd)]2", "co_reactants": ["AlCl3", "H2"], "abbreviations": {"HMe-amd": "N,N'-dimethylacetamidine, C4H10N2", "Me-amd": "N,N'-dimethylacetamidinate, C4H9N2"}, "about": "A calculated cycle of thermal atomic layer deposition (ALD), in growth on one face of the film itself, so it says nothing of nucleation on another material. Its values are calculated, and use a measurement only where they say so. The precursor and the process may never have been tried, and volatility wasn't calculated. * marks an adsorbed species, (g) a gas and (s) a solid. Formulas show which atoms are joined, and no multiple bonds.", "caveat": "In rev-vdW-DF2's tests of this slab with Cl, CO and an adatom, a finer k-mesh than the energies' moved an energy of adsorption by up to 0.07 eV (5.8%), a wider cell (where the site was the same) by 0.02 eV (1.8%), and more held layers by 0.10 eV (8.0%), where the percentages are of those energies' mean size. The film is taken to be this form of the crystal, though it may grow in another, or be amorphous.", "series": ["Thermal ALD on θ-CuAl₂(001) with AlCl3 and then H2, in which the metal's precursor changes", "Thermal ALD on θ-CuAl₂(001) from [Cu(Me-amd)]2, in which the co-reactant changes", "Thermal ALD from [Cu(Me-amd)]2 and AlCl3 and then H2, in which the film or its face changes"], "conditions": "[Cu(Me-amd)]2 at 10 Pa for 2 s, then AlCl3 at 100 Pa for 10 s, then H2 at 100 Pa for 10 s, each followed by 5 s in vacuum. Single Cu(Me-amd) units are in equilibrium with larger molecules, which are taken to land as such units with no barrier. Single AlCl3 units are in equilibrium with larger molecules, which are taken to land as such units with no barrier.", "method": {"slab": "The slab was cut from the crystal at rev-vdW-DF2's lattice (a = 6.044, c = 4.870 Å), and is 7.1 Å thick, with its lowest 55% of atoms held and Al outermost. In rev-vdW-DF2 it had the lowest surface energy of 29 endings of 9 low-index faces that aren't polar, each in its smallest cell, at chemical potentials midway between those of the film's equilibria with its two neighbouring solids.", "dft": "Plane-wave PAW DFT in our DFT code. Each adsorbed fragment and each step was calculated alone on a slab about 11 to 14 Å wide. Learned potentials proposed poses and paths, and rev-vdW-DF2 gave the structures and the adsorbates' harmonic vibrations. r²SCAN+rVV10, optB88-vdW and RPBE are single points on those. optB88-vdW is close kin to rev-vdW-DF2, so their agreement shows little. RPBE has no dispersion, and can leave a molecule unbound on those structures, which acts as a false barrier to its landing, so its kinetics means little for bulky precursors.", "network": "The steps were listed by rule: the loss of each ligand, the scissions of small fragments, chosen transfers of H and of ligands, and the ways to volatile products. A step outside that list may be faster. A metal complex or silane that any of our cycles doses is taken only in the pose in which it lands, even where a step makes it on the face. Some have a form that is lower by 0.2 to about 2 eV, so such a step can be far too slow. A larger ligand breaks down only by the one or two routes that a rough search with the learned potential PET-MAD found easiest, and takes H in one order. That choice matters: for one Ru precursor, adding other cycles' carbon fragments cut the growth 7 to 600 times, and the precursor's own deposition thousands of times. The co-reactant by itself runs on all this cycle's steps, which depend on the precursor's ligands, so its own deposit, and whether growth counts as self-limited, can differ greatly between cycles on one face.", "rates": "Harmonic transition-state theory, on the adsorbates' own modes less a saddle's lowest, with those under 50 cm⁻¹ raised to that, and ideal gases with their full entropy. There's no tunnelling, and equivalent paths count once. Diffusion and a molecule's landing in its adsorbed state are assumed to have no barrier. An atom joins or leaves a solid, with no barrier, as a bare adatom. On a flat face a lone one usually lies well above the solid, so the last ligand may leave more easily at a real step or island. A metal atom can also do so with one of the face's O, as at a kink, and in a further run with one halogen. Either can give etching, which may or may not be real. Where DFT's layers of a compound film's own elements, or of Al or Zn, gather into islands, atoms also pass straight between those and the solids, which can speed etching as well as growth, though a step's values are a lone adatom's. Other atoms first have to leave theirs.", "simulation": "Our own mean-field rate equations, with 15 sites a nm² and nothing fitted to measurements, ran from the clean face for up to 100 cycles. Residues can go on building up for thousands, so even a growth that isn't marked as still changing may later fall, or stop. By-products never return, one with a metal, Si or B but no C or H leaves no faster than its vapour pressure in that functional allows (where it isn't also a reactant, and the calculated solids and 100 Pa of O2 can make it up; RPBE's is often many powers of ten above the others', and can give false etching), and the face keeps its structure. In a cycle, residues stay on top and block the face, and a solid that their chemical potentials favour is only noted. The precursor was also run by itself, on the steps that all its cycles on this face share, and once more with its metal's carbides, nitrides, oxides and phosphides free to grow and one atomic layer of the film within reach. Any carbon of its own can also become graphite, with no barrier, in a third such run, and in no other. In those three its own O, and its N except on a nitride, are crowded as its other fragments are. No other solid has a surface of its own, so the model can miss the growth of an oxide that ends a real window. The cycles ended sooner only where they repeated exactly, or were very slow to integrate. Any others are marked as still changing if their deposit varied by over 5% plus 0.005 atoms a nm² in the last 30, unless they swing. A swing's mean can depend on the time steps. The metal and each calculated compound of the film's two elements can grow, with no barrier to nucleation or to mixing, though a bare metal atom reaches a compound only through its pure solid, and one atomic layer of the earlier film can react in each cycle, or in the whole of a reactant's run by itself. Many windows rest on that depth. Bare foreign adatoms that are under 1e-20 a site name no solid, unless the face also holds islands of them, or bare carbon chains.", "crowding": "A fragment's binding weakens as in DFT's layers of it, or of one with the same two or more atoms other than H, and steeply beyond the densest, which a small cell can make too sharp for a large ligand. Any other, and NH3, is raised by the layer's spreading pressure times its van der Waals footprint, and if it's volatile by at most its binding. Any attraction in DFT's layers is left out, unless single atoms gather into islands. A gas with a calculated vapour pressure counts as volatile above 1e-4 Pa, a sharp switch that can itself start or stop the growth. Only this cycle's own layers lend their curves, so another cycle on this face may crowd the same fragment differently. A molecule that may lie on top of the layer takes almost no room, so one that evaporates slowly can pile up past a layer. A metal complex's saddle is raised as its reactants are, and any other by the mean of its two sides. There are no hydrogen bonds between unlike species, so NH3 and H2O are hindered too much. In 5678 of our rev-vdW-DF2 calculations of a fragment or a saddle in a layer of another, made after this rule was chosen, the mean rise was 0.52 eV, and 0.80 eV by this rule, whose mean error was 0.50 eV (77% of the rises' mean size). 40% of those layers were of O, CO, Cl or F, and 75% on pure metals. A full layer can jam, since a step's products need their whole size in it, which can give a false lack of growth. Growth can be very sensitive to those sizes: making one residue 7% smaller cut one cycle's a hundredfold, and giving fragments that differ only in H their own sizes, in place of one, moved some onsets by over 200 K, in several functionals alike. The model also assumes that H crowds only H, that bare metal atoms crowd only each other, that a co-reactant's own O, N, halogen, Si, B, Al or Zn species crowd only each other (but for O beside a halide or oxide precursor), and that all the rest crowd each other. In DFT's layers those groups do crowd each other. The assumption stands in for a real layer's defects and for reactions on top of it, so the groups' amounts can add up to more than a real face holds. One further run has a single group. Where a layer was calculated in two cells, and its lone fragment binds more strongly in the wider one than in the narrower, that gain is left out, as is any smaller repulsion."}, "checks_against_measurements": ["This model missed our pass mark against published processes (70% of each outcome right, and temperatures within 50 K, better than guessing their median and 75% in order). So did an earlier version, whose cases guided its changes. It ran at its own doses, on flat faces, and is fitted to no case, but wasn't built blind to any. Growth counted, self-limited or not, at any temperature that the paper tried, unless one foreign solid stayed favoured. The figures are rev-vdW-DF2's. Its new cases are too few for a pass. Of 6 processes that grew the metal, it grew it in 3, but all of those are just old cases with one more dose. In 6 that grew an oxide or a nitride, it grew no metal, but nothing else either. For 7 precursors, its temperatures of decomposition were a mean 219 K from the published ones (42% of the absolute temperature; +162 K with its sign), or 120 K (23%; +40 K) if their carbon can become graphite, against 85 K for guessing their median. Many of the published ones are only upper bounds, and one is disputed. On the old cases, which are no test of the changes, it grew the metal in 19 of the 24 that did (RPBE in 4, and rev-vdW-DF2 in 2 if every adsorbate crowds every other), and wrongly in 3 of the 11 that didn't. It was off by 78 K (16%; +58 K) in 18 lowest reported temperatures of growth, against 47 K for guessing, and by 267 K (50%; +255 K) in 8 of decomposition, or 126 K (24%; +37 K) with graphite, against 86 K. Temperatures outside 50 to 650 °C count as those ends, and without graphite 9 of the 15 precursors didn't decompose below 650 °C. Most of the processes that grew the metal burn the ligands of Ru, Rh or Ir, and none confirms the model's growth from a chloride, or of a silicide or an aluminide.", "Against the tabulated enthalpies of 26 whole reactions of 12 precursors (halides, carbonyls and RuO₄), for each molecule of precursor, the mean absolute error was 1.57 eV (47% of the mean size) in rev-vdW-DF2, 1.59 (47%) in r²SCAN+rVV10, 1.94 (57%) in optB88-vdW and 1.76 (52%) in RPBE. Every one was too far uphill in every method, so the methods' spread doesn't show this error. VASP repeated three of them in all but RPBE, and was a further 0.05 to 0.36 eV uphill (2% to 13% of the error). In rev-vdW-DF2, 93 differences between them of over 0.3 eV (5.1 on average) were 15% off, and 95% had the right sign. So rev-vdW-DF2 missed our pass mark (0.5 eV and 15%). For 3 that burn two precursors' ligands, the mean absolute error was 5.53 eV (8.9% of the mean size) in rev-vdW-DF2, 4.46 (7.1%) in r²SCAN+rVV10, 5.67 (9.1%) in optB88-vdW and 4.88 (7.8%) in RPBE. So rev-vdW-DF2 missed our pass mark (the same).", "Against 15 barriers of small molecules on Ru, Rh, Ir and NiAl, derived from measurements (three are those of functionals that match molecular beams, one of them RPBE), the mean absolute error was 0.41 eV (46% of the mean size) in rev-vdW-DF2, 0.50 (55%) in r²SCAN+rVV10, 0.35 (39%) in optB88-vdW and 0.16 (18%) in RPBE. On average rev-vdW-DF2 put the 7 from the gas 0.56 eV (77%) too low, the 5 splittings on the surface 0.29 eV (31%) too low and the 3 recombinations 0.28 eV (22%) too high. In rev-vdW-DF2, 29 differences between them of over 0.2 eV (0.87 on average) were 58% off, and 86% had the right sign. So rev-vdW-DF2 missed our pass mark (0.2 eV and 25%, with differences under 50% off and 85% right in sign). RPBE met it. Trends between faces are barely tested. No measured case had a halogen, a precursor or a large ligand, or was on Mo or a silicide.", "Against 9 binding energies of H, O and small molecules on Ru, Rh and Ir, derived from measurements, the mean absolute error was 0.33 eV (29% of the mean size) in rev-vdW-DF2, 0.49 (43%) in r²SCAN+rVV10, 0.33 (29%) in optB88-vdW and 0.29 (25%) in RPBE. In rev-vdW-DF2, all of them were too strong. RPBE's error is mostly that of NH₃ and two alkanes, which it binds too weakly or not at all. In rev-vdW-DF2, 7 differences between them of over 0.2 eV (0.61 on average) were 25% off, and 100% had the right sign. So rev-vdW-DF2 missed our pass mark (0.2 eV and 25%, with differences under 50% off and 85% right in sign). Trends between faces are barely tested. No measured case had a halogen, a precursor or a large ligand, or was on Mo or a compound."], "this_network": {"fragments": 64, "steps": {"with a saddle": 94, "with no saddle on their lowest proposed path": 2, "with an estimated top": 2, "dropped, since a fragment of theirs falls apart by itself": 1}, "layers": 16}, "how_steps_are_given": "Each functional's list is the reaction energy and the barrier (electronic, in eV), and log10 of the rate constant per second at 200, 300 and 400 °C. All are for the bare face, and count from reactants that lie apart, so crowding changes them. A rate is the constant times each reactant's coverage, and a landing's is for one site at its dose's pressure. The bonds and the prefactor are rev-vdW-DF2's, and the prefactor goes with the electronic barrier at 300 °C. The lists of fastest steps rank only scissions, chosen transfers and desorption, and not additions or most other reverse steps, which may be faster.", "cycle": {"simulation": "rev-vdW-DF2's at 400 °C", "outcome": "no growth of CuAl2", "route": "A closed route for one unit of film, which doesn't run at any useful rate. It's pieced together from the commonest steps in any of that simulation's cycles, with a preference for taking up a co-reactant and for ordinary by-products.", "net": {"reaction": "1/2 [Cu(Me-amd)]2(g) + 7/6 [AlCl3]2(g) + 7/2 H2(g) → CuAl2(s) + 1/3 AlH2(Me-amd)(g) + 2/3 CH3CHNCH3(g) + 2/3 HCN(g) + 7 HCl(g)", "electronic energy, and free energy at 200, 300 and 400 °C with each gas at 1 bar, in eV": {"rev-vdW-DF2": [8.55, 5.67, 5.11, 4.56], "r²SCAN+rVV10": [9.05, 6.16, 5.6, 5.05], "optB88-vdW": [9.17, 6.28, 5.72, 5.17], "RPBE": [7.66, 4.78, 4.22, 3.67]}, "agreement": "The functionals agree on the sign at 300 °C, where they differ by up to 1.50 eV, or 29% of its mean size.", "by_other_methods": {"about": "Enthalpy at 298 K, partly from measurement. The gases and the solid's free atoms are in each method, in Gaussians, with rev-vdW-DF2's vibrations. The atoms condense by their elements' measured enthalpies of sublimation (CRC Handbook, 2000), and a compound forms from its elements in rev-vdW-DF2. It has no spin–orbit coupling, whose lowering of a heavy atom would put deposition further downhill. No rate or simulation uses it. Against the tabulated enthalpies of 12 reductions of gaseous halides and oxides by H₂, the mean absolute error was 0.46 eV (20% of the mean size) in ωB97M-V, 0.55 (23%) in ωB97M(2) and 0.35 (15%) in CCSD(T). So ωB97M-V missed our pass mark (0.5 eV and 15%). On the 26 reactions by which the slabs' methods were checked, the mean absolute error was 0.72 eV (21% of the mean size) in ωB97M-V, 0.85 (25%) in ωB97M(2) and 0.32 (9.4%) in CCSD(T). On the 3 that burn ligands, the mean absolute error was 1.68 eV (2.7% of the mean size) in ωB97M-V, 1.68 (2.7%) in ωB97M(2) and 0.32 (2.1%) in CCSD(T) (on the 1 that gave a value). No scored case had Rh or Ir.", "enthalpy_at_25_°C_eV": {"CCSD(T)": 8.98, "ωB97M-V": 8.74, "ωB97M(2)": 8.9}}}, "doses": [{"dose": "[Cu(Me-amd)]2", "sum": "1/6 CuAl2(s) + 1/2 [Cu(Me-amd)]2(g) → 7/6 Cu(s) + 1/3 AlH2(Me-amd)(g) + 2/3 CH3CHNCH3(g) + 2/3 HCN(g)", "steps": [{"step": "[Cu(Me-amd)]2(g) → 2 Cu(Me-amd)*", "times": "1/2", "rev-vdW-DF2": [-4.31, 0.0, 3.7, 3.6, 3.6], "r²SCAN+rVV10": [-4.68, 0.0, 3.7, 3.6, 3.6], "optB88-vdW": [-4.41, 0.0, 3.7, 3.6, 3.6], "RPBE": [-2.91, 0.0, 3.7, 3.6, 3.6]}, {"step": "Cu(Me-amd)* → Cu* + Me-amd*", "rev-vdW-DF2": [-0.3, 0.27, 9.5, 10.0, 10.3], "r²SCAN+rVV10": [-0.39, 0.35, 8.6, 9.2, 9.7], "optB88-vdW": [-0.37, 0.21, 10.0, 10.4, 10.7], "RPBE": [-0.16, 0.42, 7.8, 8.6, 9.1], "bonds_at_the_saddle": "Cu–N 2.89 Å", "log10_prefactor": 12.3}, {"step": "Me-amd* → CH3CNCH3* + CH3N*", "times": "2/3", "rev-vdW-DF2": [-0.58, 0.47, 8.4, 9.1, 9.7], "r²SCAN+rVV10": [-0.67, 0.5, 8.1, 8.9, 9.4], "optB88-vdW": [-0.68, 0.36, 9.5, 10.1, 10.4], "RPBE": [-0.42, 0.72, 5.7, 6.9, 7.8], "bonds_at_the_saddle": "C–N 2.03 Å", "log10_prefactor": 13.2}, {"step": "CH3N* → CH2N* + H*", "times": "2/3", "rev-vdW-DF2": [0.79, 1.35, -0.3, 2.0, 3.6], "r²SCAN+rVV10": [0.89, 1.41, -1.0, 1.4, 3.1], "optB88-vdW": [0.72, 1.32, 0.0, 2.3, 3.8], "RPBE": [0.84, 1.39, -0.7, 1.6, 3.3], "bonds_at_the_saddle": "C–H 2.48 Å", "log10_prefactor": 13.8}, {"step": "CH2N* → HCN* + H*", "times": "2/3", "rev-vdW-DF2": [0.9, 1.29, 1.1, 3.3, 4.8], "r²SCAN+rVV10": [1.16, 1.4, -0.1, 2.3, 3.9], "optB88-vdW": [0.76, 1.21, 2.0, 4.0, 5.4], "RPBE": [0.92, 1.33, 0.7, 2.9, 4.5], "bonds_at_the_saddle": "C–H 1.96 Å", "log10_prefactor": 14.6}, {"step": "CH3CNCH3* + H* → CH3CHNCH3*", "times": "2/3", "rev-vdW-DF2": [-0.78, 0.35, 8.8, 9.5, 10.0], "r²SCAN+rVV10": [-0.98, 0.23, 10.1, 10.5, 10.9], "optB88-vdW": [-0.71, 0.4, 8.3, 9.1, 9.6], "RPBE": [-0.7, 0.33, 9.1, 9.7, 10.1], "bonds_at_the_saddle": "C–H 1.58 Å", "log10_prefactor": 12.6}, {"step": "CH3CHNCH3* → CH3CHNCH3(g)", "times": "2/3", "rev-vdW-DF2": [2.16, 2.16, -3.9, -0.1, 2.6], "r²SCAN+rVV10": [2.42, 2.42, -6.7, -2.3, 0.7], "optB88-vdW": [2.24, 2.24, -4.8, -0.8, 2.0], "RPBE": [1.15, 1.15, 6.8, 8.8, 10.2], "log10_prefactor": 18.9}, {"step": "HCN* → HCN(g)", "times": "2/3", "rev-vdW-DF2": [1.7, 1.7, -0.6, 2.5, 4.6], "r²SCAN+rVV10": [1.72, 1.72, -0.8, 2.4, 4.5], "optB88-vdW": [1.85, 1.85, -2.2, 1.2, 3.5], "RPBE": [1.1, 1.1, 5.8, 7.8, 9.2], "log10_prefactor": 17.5}, {"step": "Cu* → Cu(s)", "reaction_energy_eV": {"rev-vdW-DF2": -0.4, "r²SCAN+rVV10": -0.4, "optB88-vdW": -0.36, "RPBE": -0.32}}, {"step": "1/2 CuAl2(s) → 1/2 Cu(s) + Al*", "times": "1/3", "reaction_energy_eV": {"rev-vdW-DF2": 0.31, "r²SCAN+rVV10": 0.4, "optB88-vdW": 0.26, "RPBE": 0.27}}, {"step": "Al* + Me-amd* → Al(Me-amd)*", "times": "1/3", "rev-vdW-DF2": [0.28, 0.65, 5.9, 7.1, 8.0], "r²SCAN+rVV10": [0.28, 0.74, 5.0, 6.4, 7.4], "optB88-vdW": [0.24, 0.65, 6.0, 7.2, 8.0], "RPBE": [0.81, 0.86, 3.6, 5.0, 6.1], "bonds_at_the_saddle": "Al–N 2.70 Å", "log10_prefactor": 12.9}, {"step": "Al(Me-amd)* + H* → AlH(Me-amd)*", "times": "1/3", "rev-vdW-DF2": [-0.31, 0.4, 9.1, 10.0, 10.6], "r²SCAN+rVV10": [-0.36, 0.34, 9.7, 10.4, 11.0], "optB88-vdW": [-0.33, 0.46, 8.5, 9.4, 10.1], "RPBE": [-0.36, 0.0, 13.0, 13.1, 13.1], "bonds_at_the_saddle": "Al–H 2.65 Å", "log10_prefactor": 13.5}, {"step": "AlH(Me-amd)* + H* → AlH2(Me-amd)*", "times": "1/3", "rev-vdW-DF2": [-0.3, 0.37, 9.7, 10.4, 10.8], "r²SCAN+rVV10": [-0.65, 0.05, 13.0, 13.1, 13.1], "optB88-vdW": [-0.16, 0.5, 8.3, 9.2, 9.9], "RPBE": [-0.16, 0.51, 8.2, 9.2, 9.8], "bonds_at_the_saddle": "Al–H 2.96 Å", "log10_prefactor": 13.6}, {"step": "AlH2(Me-amd)* → AlH2(Me-amd)(g)", "times": "1/3", "rev-vdW-DF2": [2.18, 2.18, -1.7, 2.3, 5.0], "r²SCAN+rVV10": [2.58, 2.58, -6.0, -1.3, 2.0], "optB88-vdW": [2.18, 2.18, -1.8, 2.2, 5.0], "RPBE": [0.65, 0.65, 13.0, 13.1, 13.1], "log10_prefactor": 21.4}]}, {"dose": "AlCl3", "sum": "7/6 Cu(s) + 7/6 [AlCl3]2(g) → 7/6 CuAl2(s) + 7 Cl*", "steps": [{"step": "[AlCl3]2(g) → 2 AlCl3*", "times": "7/6", "rev-vdW-DF2": [-2.4, 0.0, 4.6, 3.9, 2.5], "r²SCAN+rVV10": [-2.17, 0.0, 4.7, 4.5, 3.7], "optB88-vdW": [-2.55, 0.0, 4.7, 4.1, 2.8], "RPBE": [-1.34, 0.0, 2.6, 1.1, 0.0]}, {"step": "AlCl3* → AlCl2* + Cl*", "times": "7/3", "rev-vdW-DF2": [0.07, 0.28, 10.0, 10.5, 10.9], "r²SCAN+rVV10": [0.07, 0.33, 9.4, 10.0, 10.5], "optB88-vdW": [0.01, 0.28, 10.0, 10.5, 10.8], "RPBE": [0.0, 0.26, 10.2, 10.7, 11.0], "bonds_at_the_saddle": "Al–Cl 3.22 Å", "log10_prefactor": 13.0}, {"step": "AlCl2* → AlCl* + Cl*", "times": "7/3", "rev-vdW-DF2": [0.21, 0.42, 8.5, 9.3, 9.9], "r²SCAN+rVV10": [0.35, 0.57, 6.9, 8.0, 8.7], "optB88-vdW": [0.29, 0.45, 8.3, 9.1, 9.7], "RPBE": [0.28, 0.35, 9.3, 9.9, 10.4], "bonds_at_the_saddle": "Al–Cl 3.20 Å", "log10_prefactor": 13.0}, {"step": "AlCl* → Al* + Cl*", "times": "7/3", "rev-vdW-DF2": [-0.26, 0.14, 10.9, 11.1, 11.3], "r²SCAN+rVV10": [-0.25, 0.22, 10.0, 10.4, 10.7], "optB88-vdW": [-0.29, 0.11, 11.2, 11.4, 11.6], "RPBE": [-0.35, 0.1, 11.4, 11.5, 11.7], "bonds_at_the_saddle": "Al–Cl 3.68 Å", "log10_prefactor": 12.4}, {"step": "1/2 Cu(s) + Al* → 1/2 CuAl2(s)", "times": "7/3", "reaction_energy_eV": {"rev-vdW-DF2": -0.31, "r²SCAN+rVV10": -0.4, "optB88-vdW": -0.26, "RPBE": -0.27}}]}, {"dose": "H2", "sum": "7/2 H2(g) + 7 Cl* → 7 HCl(g)", "steps": [{"step": "H2(g) → H2*", "times": "7/2", "rev-vdW-DF2": [-0.05, 0.0, 5.8, 5.7, 5.7], "r²SCAN+rVV10": [-0.05, 0.0, 5.8, 5.7, 5.7], "optB88-vdW": [-0.06, 0.0, 5.8, 5.7, 5.7], "RPBE": [0.01, 0.01, 5.8, 5.7, 5.7]}, {"step": "H2* → 2 H*", "times": "7/2", "rev-vdW-DF2": [-0.13, 0.63, 3.9, 4.9, 5.5], "r²SCAN+rVV10": [-0.1, 0.56, 4.7, 5.5, 6.0], "optB88-vdW": [-0.22, 0.68, 3.5, 4.5, 5.2], "RPBE": [-0.07, 0.73, 2.8, 4.0, 4.7], "bonds_at_the_saddle": "H–H 1.10 Å", "log10_prefactor": 10.4}, {"step": "Cl* + H* → HCl*", "times": "7", "rev-vdW-DF2": [1.48, 1.54, -3.3, -0.4, 1.6], "r²SCAN+rVV10": [1.49, 1.53, -3.1, -0.3, 1.6], "optB88-vdW": [1.62, 1.69, -4.8, -1.7, 0.5], "RPBE": [1.35, 1.51, -2.9, -0.1, 1.8], "bonds_at_the_saddle": "Cl–H 1.43 Å", "log10_prefactor": 13.1}, {"step": "HCl* → HCl(g)", "times": "7", "rev-vdW-DF2": [0.23, 0.23, 11.9, 12.2, 12.4], "r²SCAN+rVV10": [0.23, 0.23, 12.0, 12.3, 12.5], "optB88-vdW": [0.26, 0.26, 11.7, 12.0, 12.3], "RPBE": [0.06, 0.06, 13.0, 13.1, 13.1], "log10_prefactor": 14.3}]}]}, "competing_reactions": {"fastest_steps_of_each_reactant_and_ligand": {"Cu(Me-amd)*": [{"step": "Cu(Me-amd)* → Cu* + Me-amd*", "values": "as above"}, {"step": "Cu(Me-amd)* → Cu(CH3NC(CH3)NCH2)* + H*", "rev-vdW-DF2": [0.19, 0.68, 5.5, 6.4, 7.1], "r²SCAN+rVV10": [0.27, 0.56, 6.8, 7.5, 8.0], "optB88-vdW": [0.12, 0.64, 6.0, 6.9, 7.5], "RPBE": [0.26, 1.3, -1.1, 1.0, 2.5], "bonds_at_the_saddle": "C–H 1.77 Å", "log10_prefactor": 12.4}, {"step": "Cu(Me-amd)* + H* → Cu* + HMe-amd*", "note": "Its top isn't a converged saddle, but is held where a learned potential's was.", "rev-vdW-DF2": [-0.16, 1.1, 0.4, 2.5, 3.9], "r²SCAN+rVV10": [-0.4, 0.97, 1.9, 3.6, 4.9], "optB88-vdW": [-0.16, 1.2, -0.6, 1.6, 3.2], "RPBE": [0.34, 1.34, -2.1, 0.3, 2.1], "log10_prefactor": 12.1}, {"step": "Cu(Me-amd)* → Cu(Me-amd)(g)", "rev-vdW-DF2": [4.42, 4.42, -26.7, -18.7, -13.2], "r²SCAN+rVV10": [4.83, 4.83, -31.0, -22.3, -16.2], "optB88-vdW": [4.48, 4.48, -27.3, -19.3, -13.6], "RPBE": [3.41, 3.41, -15.9, -9.8, -5.6], "log10_prefactor": 20.2}], "AlCl3*": [{"step": "AlCl3* → AlCl2* + Cl*", "values": "as above"}, {"step": "AlCl3* → AlCl3(g)", "rev-vdW-DF2": [1.83, 1.83, -2.4, 0.8, 3.0], "r²SCAN+rVV10": [1.8, 1.8, -2.2, 1.0, 3.2], "optB88-vdW": [1.92, 1.92, -3.5, -0.1, 2.3], "RPBE": [1.13, 1.13, 5.0, 6.9, 8.2], "log10_prefactor": 16.9}], "H2*": [{"step": "H2* → H2(g)", "rev-vdW-DF2": [0.05, 0.05, 11.3, 11.2, 11.2], "r²SCAN+rVV10": [0.05, 0.05, 11.3, 11.3, 11.2], "optB88-vdW": [0.06, 0.06, 11.2, 11.1, 11.1], "RPBE": [-0.01, 0.0, 12.0, 11.8, 11.6], "log10_prefactor": 11.7}, {"step": "H2* → 2 H*", "values": "as above"}], "Me-amd*": [{"step": "Me-amd* → CH3CNCH3* + CH3N*", "values": "as above"}, {"step": "Me-amd* → CH3NC(CH3)NCH2* + H*", "rev-vdW-DF2": [0.19, 1.07, 2.4, 4.0, 5.2], "r²SCAN+rVV10": [0.15, 1.11, 2.0, 3.7, 4.9], "optB88-vdW": [0.15, 1.05, 2.6, 4.2, 5.4], "RPBE": [0.39, 1.48, -2.0, 0.4, 2.1], "bonds_at_the_saddle": "C–H 1.75 Å", "log10_prefactor": 13.5}]}, "the_precursor_alone": {"about": "One dose and purge of the precursor on the clean face at 400 °C, in rev-vdW-DF2's simulation.", "gases_given_off_less_taken_up_per_nm2": {"H2(g)": 30, "HCN(g)": 18, "C2H2(g)": 17, "[Cu(Me-amd)]2(g)": -9.7, "CH3CHNCH3(g)": 8.1, "CH2NH(g)": 1.7, "CH3NC(CH3)NCH2(g)": 0.042}, "left_on_each_nm2": {"N*": 11, "Cu*": 2.0, "Al(Me-amd)*": 0.14}, "one_of_its_routes": "4/7 CuAl2(s) + [Cu(Me-amd)]2(g) → 2/7 Cu9Al4(s) + 2 CH3CHNCH3(g) + 2 HCN(g) + H2(g)", "steps": [{"step": "[Cu(Me-amd)]2(g) → 2 Cu(Me-amd)*", "values": "as above"}, {"step": "Cu(Me-amd)* → Cu* + Me-amd*", "times": "2", "values": "as above"}, {"step": "Me-amd* → CH3CNCH3* + CH3N*", "times": "2", "values": "as above"}, {"step": "CH3N* → CH2N* + H*", "times": "2", "values": "as above"}, {"step": "CH2N* → HCN* + H*", "times": "2", "values": "as above"}, {"step": "CH3CNCH3* + H* → CH3CHNCH3*", "times": "2", "values": "as above"}, {"step": "CH3CHNCH3* → CH3CHNCH3(g)", "times": "2", "values": "as above"}, {"step": "HCN* → HCN(g)", "times": "2", "values": "as above"}, {"step": "2 H* → H2*", "rev-vdW-DF2": [0.13, 0.76, 5.3, 6.6, 7.6], "r²SCAN+rVV10": [0.1, 0.66, 6.5, 7.6, 8.4], "optB88-vdW": [0.22, 0.9, 3.9, 5.5, 6.6], "RPBE": [0.07, 0.81, 4.8, 6.2, 7.2], "bonds_at_the_saddle": "H–H 1.10 Å", "log10_prefactor": 13.3}, {"step": "H2* → H2(g)", "values": "as above"}, {"step": "Cu* → Cu(s)", "times": "2", "values": "as above"}, {"step": "9/14 CuAl2(s) → 1/14 Cu9Al4(s) + Al*", "times": "8/9", "reaction_energy_eV": {"rev-vdW-DF2": 0.19, "r²SCAN+rVV10": 0.25, "optB88-vdW": 0.14, "RPBE": 0.15}}, {"step": "9/4 Cu(s) + Al* → 1/4 Cu9Al4(s)", "times": "8/9", "reaction_energy_eV": {"rev-vdW-DF2": -0.75, "r²SCAN+rVV10": -0.91, "optB88-vdW": -0.67, "RPBE": -0.72}}]}, "by_thermodynamics": {"about": "Each reactant's most favourable overall reaction by itself or with the film, whatever its rate, among the calculated solids and this network's gases, by rev-vdW-DF2's free energy at 300 °C.", "[Cu(Me-amd)]2": {"reaction": "50/3 CuAl2(s) + [Cu(Me-amd)]2(g) → 8/3 Al4C3(s) + 56/3 CuAl(s) + 4 AlN(s) + 9 H2(g)", "electronic energy, and free energy at 200, 300 and 400 °C with each gas at 1 bar, in eV": {"rev-vdW-DF2": [-14.93, -20.02, -20.63, -21.26], "r²SCAN+rVV10": [-17.41, -22.5, -23.11, -23.74], "optB88-vdW": [-17.39, -22.48, -23.1, -23.72], "RPBE": [-9.84, -14.93, -15.54, -16.17]}, "agreement": "The functionals agree on the sign at 300 °C, where they differ by up to 7.57 eV, or 37% of its mean size."}, "AlCl3": {"reaction": "AlCl3(g) → 1/2 [AlCl3]2(g)", "electronic energy, and free energy at 200, 300 and 400 °C with each gas at 1 bar, in eV": {"rev-vdW-DF2": [-0.63, -0.22, -0.14, -0.06], "r²SCAN+rVV10": [-0.72, -0.3, -0.23, -0.15], "optB88-vdW": [-0.65, -0.24, -0.16, -0.08], "RPBE": [-0.46, -0.05, 0.03, 0.11]}, "agreement": "The functionals disagree on the sign at 300 °C, where they differ by up to 0.26 eV, or 186% of its mean size."}, "H2": "none"}, "decomposition_in_the_gas": {"method": "Single points in Gaussian bases in our DFT code, on PBE0-D3(BJ) structures, for the single steps that a search with the learned potential OrbMol-v2 found likeliest. Saddles have transition-state theory's rates, and bonds that break without one a ceiling, from rejoining at every collision. The rates are for 10 Pa of the vapour in 100 Pa of N2, and are forward ones alone, so less is lost where the products rejoin. Surfaces, chains and routes of several steps aren't counted, and can be far faster. Against 5 measured rates of silanes' and aluminium alkyls' eliminations at high pressure, the rates were off by a mean factor of 18.1 in ωB97M-V, 19.8 in PBE0-D3(BJ) and 86.0 in r²SCAN-D4. As free-energy barriers, in ωB97M-V, 8 differences between them of over 0.2 eV (0.68 on average) were 29% off, and 100% had the right sign. So ωB97M-V missed our pass mark (tenfold, with differences under 50% off and 85% right in sign). No transition metal's rate was checked, nor the slowing at low pressure. These rates aren't in the simulation.", "[Cu(Me-amd)]2": {"fastest_at_400_°C": "Cu(Me-amd) → CuH + CH3NC(CH3)NCH2", "doubts": ["These are the rates of the route through single Cu(Me-amd) alone, and neither the vapour's rate nor a ceiling on it: at 300 °C it's mostly oligomers, which may decompose far faster by themselves."], "log10 of the calculated channels' forward rate per second at 200, 300 and 400 °C": {"ωB97M-V": [-14.0, -7.5, -3.3], "PBE0-D3(BJ)": [-16.1, -9.0, -4.3], "r²SCAN-D4": [-18.1, -10.8, -6.0], "ωB97M(2)": [-18.1, -10.6, -5.7], "CCSD(T)": [-17.8, -10.3, -5.5]}, "notes_on_the_results": {"doubts": ["The splitting of Cu2(Me-amd)2 isn't counted as decomposition. In ωB97M-V, under 0.1% of the formula units in 10 Pa are single Cu(Me-amd) at 100 °C, and under 0.1% at 400 °C. The total lacks their reactions with each other, and the oligomers' own channels."]}}, "AlCl3": {"fastest_at_400_°C": "AlCl3 → AlCl2 + Cl", "log10 of a ceiling on the calculated channels' forward rate per second at 200, 300 and 400 °C": {"ωB97M-V": [-40.4, -30.4, -24.0], "PBE0-D3(BJ)": [-38.6, -28.8, -22.6], "r²SCAN-D4": [-38.8, -29.1, -22.9], "ωB97M(2)": [-39.3, -29.6, -23.4], "CCSD(T)": [-39.3, -29.6, -23.4]}, "notes_on_the_results": {"doubts": ["The splitting of Al2Cl6 isn't counted as decomposition. In ωB97M-V, 0.134% of the formula units in 10 Pa are single AlCl3 at 100 °C, and 99.8% at 400 °C. The total lacks their reactions with each other, and the oligomers' own channels."]}}, "H2": {"fastest_at_400_°C": "H2 → 2 H", "log10 of a ceiling on the calculated channels' forward rate per second at 200, 300 and 400 °C": {"ωB97M-V": [-39.8, -31.6, -25.8], "PBE0-D3(BJ)": [-38.0, -30.1, -24.5], "r²SCAN-D4": [-39.4, -31.3, -25.6], "ωB97M(2)": [-39.8, -31.6, -25.8], "CCSD(T)": [-40.2, -31.9, -26.1]}}}}, "simulated_growth": {"about": "Simulated every 25 °C. Growth is the metal's atoms a nm² in the last cycle, and counts from 0.15. It's unlimited, as in chemical vapour deposition, if it's over 30 or if a dose of the precursor by itself still deposits over a quarter as much after 200 to 1,900 s of it, on the shared steps, which lack any traps or routes that this cycle's add. That deposit may then still be changing, by tenfold or more. What one reactant deposits otherwise is named at about that share, and etching is a net loss of the metal. Such rates assume an endless supply of gas. Self-limited growth needn't be saturated, since the cycle may clear the residues that stop a reactant by itself. A window is where growth is self-limited, the metal's share of the deposit is within 9 at.% of the film's, the precursor doesn't go on depositing with its residues, and no foreign solid is named. One is named only if it's favoured at the end of every dose (in unlimited growth, of the precursor's), among the elements and the incomplete set of compounds, nearly all binary, that were calculated. The face also has to hold over one atom a nm² of each of its foreign elements, even if only in whole ligands, so a solid may be favoured within a window too. Of several, the one that gains most for each of its atoms is named, though another may be more stable. Where the cycles swing, and no solid passes that test in all of them, one that passes it in over half of them is named. Here the precursor by itself gets up to 2,900 s, which end in up to 600 doses of 2 s. All four functionals put every checked deposition from a halide, a carbonyl or RuO4 too far uphill, by about half of its enthalpy's mean size, so a lack of growth, or etching, may be false even where they agree.", "doubt": "Any metal from the precursor by itself grows at this compound face's rates, though it would soon cover the face, so such growth may be false. As the precursor lands, a ligand already lets go of much of its hold on the metal, so its binding includes that, and its first barriers aren't those of the whole molecule. Whether a search finds such a form is partly chance, and can make similar precursors' binding differ by over 2 eV. The precursor's carbon has no sink in the model's main runs, so any that stays shuts the face, and limits the growth by assumption. A lack of deposition by the precursor alone, or a window's upper end, is therefore no sign that it's stable. In the other limit, if its carbon can also become graphite with no barrier, which may be too easy, the precursor alone first goes on depositing at 625 °C in rev-vdW-DF2. Only bare C atoms and chains become graphite, so any other fragments can jam the face, and delay that by over 100 K. At 175 °C in rev-vdW-DF2; 175 to 200 °C in optB88-vdW the cycles don't settle, but swing, and their mean is given. Such swings need the model's uniform layer, and may not be real. Near or below the simulated amounts of Cu*, Cl* and N*, DFT's layers rebuild the face or react, so their saturation is unsure, and a real face may go on reacting.", "rev-vdW-DF2": {"outcomes": {"50 to 100 °C": "no growth of CuAl2, with solid AlN favoured", "125 to 250 °C": "no growth of CuAl2, with solid C favoured", "275 to 525 °C": "no growth of CuAl2", "550 to 600 °C": "etching", "625 to 650 °C": "etching; a dose converts or removes nearly all of the main solid within reach, so the amounts may depend on that assumed depth"}, "°C": [100, 150, 200, 250, 300, 350, 400], "Cu in a cycle": [0, 0, 0.031, 0.048, 0, 0, 0], "Al in a cycle": [0, 0, -0.042, 0, 0, 0, 0], "Cu from the precursor alone, with no sink for its carbon": [0, 0, 0, 0.0062, 0, 0, 0], "Cu from the precursor alone, if its residues can form solids, and its carbon graphite, with no barrier": [0, 0, 0, 0.0062, 0, 0, 0], "still_changing_in_the_last_cycle": "50, 150 and 200 to 275 °C", "earlier_cycles_that_did_grow_where_the_last_doesn't,_if_ten_or_more": {"225 °C": 16, "275 °C": 28, "300 °C": 16, "325 °C": 12}, "where_the_layer_swings_from_cycle_to_cycle_so_that_the_last_ones'_mean_is_given": "175 °C", "C left in broken ligands by its first dose": [11, 10, 8.6, 5.1, 4.6, 1.7, 0.026], "at_400_°C_where_the_cycles_give_no_growth": {"left_on_each_nm2": {"N*": 11, "Cu*": 7.0, "Cl*": 5.2}, "most_limiting_step": "None was confirmed. Making Cu(Me-amd)(g) → Cu(Me-amd)* ten times faster both ways raises the growth a few cycles later from 0.00075 to 0.0055, the most of 21 tried that pile up no residue, but that gain fades. Over the last 20 of 200 more cycles the mean growth is 0.00051 with that haste, and 0.00054 without. No other step was followed so long."}}, "r²SCAN+rVV10": {"outcomes": {"50 to 150 °C": "no growth of CuAl2, with solid AlN favoured", "175 to 300 °C": "no growth of CuAl2, with solid C favoured", "325 to 550 °C": "no growth of CuAl2, with solid AlN favoured", "575 to 650 °C": "no growth of CuAl2"}, "°C": [100, 150, 200, 250, 300, 350, 400], "Cu in a cycle": [0, 0, 0, 0, 0.04, 0, 0], "Al in a cycle": [0, 0, 0, -0.0061, -0.011, 0.013, 0], "Cu from the precursor alone, with no sink for its carbon": [0, 0, 0, 0, 0, 0, 0], "Cu from the precursor alone, if its residues can form solids, and its carbon graphite, with no barrier": [0, 0, 0, 0, 0, 0, 0], "still_changing_in_the_last_cycle": "300 to 325 and 375 °C", "earlier_cycles_that_did_grow_where_the_last_doesn't,_if_ten_or_more": {"50 °C": 12, "75 °C": 15, "325 °C": 21, "350 °C": 17, "375 °C": 11}, "C left in broken ligands by its first dose": [12, 12, 9.2, 7.3, 5.0, 4.7, 2.4], "at_400_°C_where_the_cycles_give_no_growth": {"left_on_each_nm2": {"N*": 11, "Cl*": 3.9, "Cu*": 1.1}, "most_limiting_step": "None was confirmed. Making HCl* → HCl(g) ten times faster both ways raises the growth a few cycles later from 5.4e-05 to 0.00049, the most of 24 tried that pile up no residue, but that gain fades. Over the last 20 of 200 more cycles the mean growth is 2.7e-05 with that haste, and 2.6e-05 without. No other step was followed so long."}}, "optB88-vdW": {"outcomes": {"50 to 125 °C": "no growth of CuAl2, with solid AlN favoured", "150 to 250 °C": "no growth of CuAl2, with solid C favoured", "275 to 525 °C": "no growth of CuAl2", "550 to 575 °C": "etching", "600 to 650 °C": "etching; a dose converts or removes nearly all of the main solid within reach, so the amounts may depend on that assumed depth"}, "°C": [100, 150, 200, 250, 300, 350, 400], "Cu in a cycle": [0, 0, -0.012, 0.062, 0, 0, 0], "Al in a cycle": [0, -0.012, -0.12, 0, 0, 0, 0], "Cu from the precursor alone, with no sink for its carbon": [0, 0.013, 0, 0.0067, 0, 0, 0], "Cu from the precursor alone, if its residues can form solids, and its carbon graphite, with no barrier": [0, 0.013, 0, 0.0067, 0, 0, 0], "still_changing_in_the_last_cycle": "50 to 150 and 225 to 275 °C", "earlier_cycles_that_did_grow_where_the_last_doesn't,_if_ten_or_more": {"225 °C": 14, "250 °C": 17, "275 °C": 32, "300 °C": 17, "325 °C": 12}, "where_the_layer_swings_from_cycle_to_cycle_so_that_the_last_ones'_mean_is_given": "175 to 200 °C", "C left in broken ligands by its first dose": [10, 11, 8.6, 5.0, 4.5, 1.7, 0.041], "at_400_°C_where_the_cycles_give_no_growth": {"left_on_each_nm2": {"N*": 11, "Cu*": 9.1, "Cl*": 7.6}, "most_limiting_step": "None was confirmed. Making Cu(Me-amd)(g) → Cu(Me-amd)* ten times faster both ways raises the growth a few cycles later from 0.0006 to 0.0059, the most of 19 tried that pile up no residue, but that gain fades. Over the last 20 of 200 more cycles the mean growth is 0.00065 with that haste, and 0.00057 without. No other step was followed so long."}}, "RPBE": {"outcomes": {"50 °C": "no growth of CuAl2, with solid AlN favoured", "75 to 300 °C": "no growth of CuAl2, with solid C favoured", "325 to 400 °C": "no growth of CuAl2", "425 to 450 °C": "etching", "475 to 650 °C": "etching; a dose converts or removes nearly all of the main solid within reach, so the amounts may depend on that assumed depth"}, "°C": [100, 150, 200, 250, 300, 350, 400], "Cu in a cycle": [0.0057, 0, -0.044, 0.008, 0.0088, 0, -0.033], "Al in a cycle": [0, 0, -0.082, -0.019, 0, 0, -0.065], "Cu from the precursor alone, with no sink for its carbon": [0, 0, 0, 0, 0, 0, 0], "Cu from the precursor alone, if its residues can form solids, and its carbon graphite, with no barrier": [0, 0, 0, 0, 0, 0, 0], "still_changing_in_the_last_cycle": "100, 175 to 225 and 350 to 375 °C", "earlier_cycles_that_did_grow_where_the_last_doesn't,_if_ten_or_more": {"50 °C": 12, "75 °C": 16, "100 °C": 24, "125 °C": 14}, "C left in broken ligands by its first dose": [11, 10, 6.0, 5.0, 4.8, 3.8, 2.7], "at_400_°C_where_the_cycles_give_no_growth": {"left_on_each_nm2": {"Cu*": 11, "N*": 11, "Cl*": 3.9}}}, "rev-vdW-DF2, if every adsorbate crowds every other": {"50 to 125 °C": "no growth of CuAl2, with solid AlN favoured", "150 to 200 °C": "no growth of CuAl2, with solid C favoured", "225 to 650 °C": "no growth of CuAl2, with solid AlN favoured"}, "rev-vdW-DF2, if a metal atom can join or leave the film with one halogen, as at a kink": {"50 to 100 °C": "no growth of CuAl2, with solid AlN favoured", "125 to 250 °C": "no growth of CuAl2, with solid C favoured", "275 to 525 °C": "no growth of CuAl2", "550 to 600 °C": "etching", "625 to 650 °C": "etching; a dose converts or removes nearly all of the main solid within reach, so the amounts may depend on that assumed depth"}}, "one_simulated_cycle": {"about": "Cycle 100 of rev-vdW-DF2's simulation at 400 °C, on each nm². Only the largest amounts are given.", "doses": [{"dose": "[Cu(Me-amd)]2", "gases_given_off_less_taken_up": {}, "left_after_its_purge": {"N*": 11, "Cu*": 7.0, "Cl*": 5.2}, "change_in_solids": {}}, {"dose": "AlCl3", "gases_given_off_less_taken_up": {"AlCl(g)": 0.92, "AlCl3(g)": -0.9, "[AlCl3]2(g)": -0.01}, "left_after_its_purge": {"N*": 11, "Cu*": 7.0, "Cl*": 7.0}, "change_in_solids": {}}, {"dose": "H2", "gases_given_off_less_taken_up": {"HCl(g)": 1.8, "H2(g)": -0.92}, "left_after_its_purge": {"N*": 11, "Cu*": 7.0, "Cl*": 5.2}, "change_in_solids": {}}]}, "simulated_window_up_to_400_°C": {"rev-vdW-DF2": "none", "r²SCAN+rVV10": "none", "optB88-vdW": "none", "RPBE": "none", "agreement": "No functional has one.", "rev-vdW-DF2, if every adsorbate crowds every other": "none", "rev-vdW-DF2, if a metal atom can join or leave the film with one halogen, as at a kink": "none"}}